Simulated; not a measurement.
{"formula": "MgZnSe2", "space_group": "I-42d", "property": "second-order optical susceptibility", "method": {"name": "r²SCAN perturbation theory to third order, for the electrons at low frequency with the ions held, on the structure from r²SCAN+rVV10", "program": "The DFT code, with our own scripts for the figures over directions", "known_error": "In our tests on 17 crystals with gaps over 1.5 eV in r²SCAN, a main entry was typically 15% from the one measured with infrared light and at worst 3 times it, in NaNO₂, and small entries were far rougher."}, "notes": ["The response has local fields but no excitons, and keeps r²SCAN's own gap, which is about 2.6 eV on its k-mesh, though a mesh can miss the band edges.", "d is half of χ⁽²⁾, in Voigt's notation with x, y and z along a, b and c. Symmetry, and Kleinman's at low frequency, gives the entries that aren't listed, and all change sign in the inverted crystal.", "A powder's d is Kurtz and Perry's root mean square over orientations, which ignores phase matching. The largest d is a size, without its sign.", "Miller's ratio is the powder's d over the cube of the mean linear susceptibility.", "A direction in square brackets is a lattice vector's.", "The remaining notes are on the crystal's structure and ground state.", "The gap in r²SCAN+rVV10 is typically 20 to 30% too narrow, by our tests."], "structure": {"cell": {"a": 5.8, "c": 11.514}, "sites": [["Mg", "4a", 0, 0, 0], ["Zn", "4b", 0, 0, 0.5], ["Se", "8d", 0.2657, 0.25, 0.125]], "relaxed_in": "r²SCAN+rVV10", "starting_structure": "a calculated one from the Alexandria database"}, "values": {"powder_d_pm_per_V": 8.3, "largest_d_with_pump_and_harmonic_polarised_alike_pm_per_V": 11.3, "light_polarised_for_that_d": "along [221]", "d_pm_per_V": {"d14": 9.82}, "refractive_indices_for_light_polarised": {"across c": 2.27, "along c": 2.286}, "miller_ratio_pm_per_V": 0.114}, "ground_state": {"method": "r²SCAN+rVV10", "program": "dft", "energy_above_hull_meV_per_atom": 25, "magnetic_order": "none"}, "run_times": {"this_property": ["r²SCAN DFPT Raman tensors and χ⁽²⁾ with their ground state (8 atoms, 4×4×4 k-mesh, 6×6×6 k-mesh for the density and further k-points of its own for the field's response): 82 s on 16 vCPUs (AMD EPYC)."]}}